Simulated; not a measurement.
{"formula": "BaMnF6", "space_group": "R-3", "property": "Bader charges", "method": {"name": "r²SCAN+U (U = 1.7 eV on Mn), with Bader's analysis of the density", "program": "our DFT code", "known_error": "In our tests on over 100 crystals, our DFT code's and VASP's mean charges of an element differed by 0.01 e in the median, and by about 0.3 e at most, in perchlorates, where our DFT code's match a calculation with all the electrons."}, "notes": ["A Bader charge is not an oxidation state: in a salt it's usually smaller, and in an alloy it also counts how the atoms share the space.", "Our own script averages the atoms' charges, and gives any maximum of the density on a bond between two like atoms of a non-metal or metalloid to those atoms.", "The remaining notes are on the crystal's structure and ground state.", "In our tests on five chlorides and bromides, the gap in r²SCAN with a U was up to 1.5 eV too narrow. We have tested no fluoride, whose gap may be several eV too narrow.", "r²SCAN+U can choose the wrong magnetic order, or give one to a crystal that really has none."], "caution": "The crystal's structure or ground state is in some doubt; see the notes after the results.", "values": {"mean_charges_e": {"Ba": 1.8, "Mn": 2.26, "F": -0.68}, "mean_basin_volumes_Å3": {"Ba": 25.4, "Mn": 6.1, "F": 14.3}}, "structure": {"cell": {"a": 5.276, "c": 14.622}, "sites": [["Ba", "3a", 0, 0, 0], ["Mn", "3b", 0, 0, 0.5], ["F", "18f", 0.0196, 0.4491, 0.0947]], "relaxed_in": "r²SCAN+U (U = 1.7 eV on Mn)", "starting_structure": "a calculated one from the Alexandria database"}, "ground_state": {"method": "r²SCAN+U", "program": "our DFT code", "energy_above_hull_meV_per_atom": 50, "magnetic_order": "ferromagnetic", "kind_of_order_is_decided_in_this_method": false}, "notes_on_the_results": {"notes": ["The remaining notes are on the crystal's structure and ground state.", "The crystal lies 50 meV per atom above another structure of this formula, one built by analogy with a form of BaCrF₆, in space group R-3m.", "The magnetic order is undecided, since the lowest states are too close to rank with confidence.", "The gap depends on the order: in r²SCAN+U and on the same k-points, another state, with opposed spins and no net moment, has a gap that is 0.12 eV wider."]}, "run_times": {"this_property": ["Our DFT code, r²SCAN+U single point with Bader charges (8 atoms, 400 k-points, spin-polarised): 29 s on 4 vCPUs (AMD EPYC)."]}}